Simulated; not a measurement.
{"material": "amorphous B₆₇H₃₃ at 2.005 g/cm³", "family": "covalent amorphous films", "design": {"base": "B", "second": "H", "second_percent": 33, "third": null, "third_percent": 0, "fourth": null, "fourth_percent": 0, "packing": 99}, "nominal_atomic_percent": {"B": 67.0, "H": 33.0}, "method": "One cell of this glass, which learned potentials quenched from the melt and DFT then relaxed. One cell's values scatter about the glass's. Springs hindered gas molecules from forming while it was hot, and where there is Si they also hinder any O from bonding to C or H. The density is an input. So fast a quench leaves far more dangling bonds than a real film has, and the composition may really crystallise or unmix. VASP then calculated the cells in r²SCAN+rVV10 at one k-point, without spin. A cell counts as relaxed if no force is over 0.15 eV/Å. A learned potential proposes how the ions follow a strain or a field, and directions in which it slides are pinned. That can leave one cell's modulus a fifth too high. The moduli are Voigt's averages, an upper bound. Neighbours are counted within 0.4 Å of the sum of their covalent radii but not across four-membered rings, and their means are over the atoms other than hydrogen. The mean bond length averages each kind of bond's median, and leaves out bonds to hydrogen. The formation energy is from the elements' crystals and molecules, whose runs had their own cutoff and k-meshes, with no correction. The electrons' responses are plain r²SCAN's. The spectrum is of independent electrons on a finer mesh, with the empty bands raised by HSE06's shift. The index is at 633 nm, from ε∞ in a finite field, with that spectrum's dispersion. A defect's absorption can pull a cell's index below √ε∞.", "check_against_measurements": {"summary": "Against measurements on deposited films, at their measured densities, this method's mean error, and its root-mean-square error in a change, were: Young's modulus 15% high and 31% (9 cases, and 4 with no value); index 31% high and 76% (10 cases, and 7 with no value); dielectric constant κ 4% low and 23% (13 cases, and 1 with no value). Over amorphous materials of all sorts, they were 1% high and 2% for 50 bond lengths, and 1% high and 13% for 53 coordination numbers. The index did no better than predicting no change. No formation energy or thermal conductivity was compared.", "properties": {"Young's modulus": {"bar": "missed, with an error in a change of 31%, against a bar of 22% and 143% for predicting no change", "least_change_taken_as_resolved": "37%"}, "dielectric constant κ": {"bar": "missed, with an error in a change of 23%, against a bar of 15% and 40% for predicting no change", "least_change_taken_as_resolved": "27%"}, "mean bond length": {"bar": "missed, with an error in a change of 2.7% among films, against a bar of 2% and 22% for predicting no change", "least_change_taken_as_resolved": "4%"}, "mean coordination number": {"bar": "missed, with an error in a change of 13% (15% among films), against a bar of 10% and 69% for predicting no change", "least_change_taken_as_resolved": "17%"}}, "failed": {"refractive index": "an error in a change of 76%, against a bar of 3.5% and 18% for predicting no change"}}, "atoms_in_the_cell": {"B": 87, "H": 43}, "density_g_per_cm3": 2.005, "youngs_modulus_gpa": 208.444, "mean_coordination": 6.138, "mean_bond_length_angstrom": 1.751, "formation_energy_ev_per_atom": 0.125, "pressure_gpa": 14.043, "bulk_modulus_gpa": 142.538, "shear_modulus_gpa": 82.962, "electronic_dielectric_constant": 8.358, "hse06_gap_between_levels_at_gamma_ev": 1.318, "failures": [], "structure_from_the_learned_potential": {"cubic_cell_side_angstrom": 9.34, "positions_angstrom": {"B": [[6.439, 5.235, 3.708], [2.446, 4.155, 7.692], [0.371, 9.006, 8.635], [2.412, 6.891, 2.727], [6.642, 7.433, 5.334], [0.737, 3.838, 7.192], [5.674, 7.002, 6.726], [6.509, 9.284, 1.848], [5.141, 1.416, 9.093], [8.75, 8.563, 7.319], [1.031, 7.095, 1.701], [1.274, 7.76, 0.074], [2.791, 5.036, 0.16], [4.875, 6.802, 1.23], [6.011, 1.627, 5.982], [3.458, 1.096, 4.324], [7.408, 4.517, 4.962], [5.732, 4.09, 7.538], [2.252, 8.244, 1.59], [2.071, 4.018, 1.358], [4.751, 5.774, 4.026], [2.56, 6.762, 6.609], [6.715, 3.308, 5.974], [2.573, 3.792, 4.379], [7.467, 6.212, 6.32], [4.552, 3.112, 2.029], [5.172, 1.328, 4.38], [6.737, 0.613, 4.782], [7.404, 4.509, 6.987], [7.035, 1.934, 9.09], [4.104, 1.423, 1.279], [8.261, 3.129, 4.339], [3.027, 3.506, 2.65], [7.509, 1.339, 1.349], [0.138, 5.964, 8.401], [7.275, 2.54, 2.783], [5.07, 0.103, 0.965], [4.315, 2.827, 0.299], [4.017, 6.112, 6.08], [6.497, 1.042, 3.137], [5.433, 4.016, 0.886], [2.396, 2.233, 3.535], [8.848, 5.28, 0.5], [4.969, 7.233, 5.104], [4.365, 5.267, 0.982], [4.792, 5.775, 7.71], [3.822, 7.783, 2.207], [2.038, 9.064, 8.494], [4.067, 4.55, 5.066], [4.032, 4.533, 6.875], [8.048, 1.452, 3.952], [1.809, 6.182, 8.726], [8.628, 3.637, 0.424], [1.261, 5.585, 0.991], [1.801, 8.038, 5.778], [6.46, 5.713, 7.697], [0.988, 2.772, 0.563], [3.991, 6.078, 2.566], [1.614, 2.693, 8.16], [2.767, 3.361, 9.224], [3.234, 3.369, 5.958], [2.774, 7.52, 8.5], [5.673, 3.972, 4.548], [4.983, 3.357, 6.033], [6.29, 3.846, 2.342], [9.272, 2.859, 8.435], [1.307, 5.544, 7.243], [0.404, 4.214, 1.553], [5.609, 2.66, 3.378], [5.835, 3.071, 8.863], [6.084, 6.853, 3.873], [3.874, 7.973, 0.517], [0.149, 8.064, 5.892], [8.869, 7.539, 8.677], [8.652, 4.416, 8.181], [0.97, 6.54, 5.885], [2.397, 2.19, 5.184], [2.766, 8.445, 7.087], [1.052, 9.194, 6.959], [6.568, 0.389, 0.2], [4.024, 6.365, 9.075], [8.857, 6.855, 6.978], [4.0, 1.86, 2.913], [7.176, 3.113, 0.983], [7.695, 1.864, 5.577], [4.065, 1.826, 5.81], [7.589, 6.233, 4.483]], "H": [[6.862, 5.032, 2.521], [8.495, 1.563, 6.371], [7.016, 8.706, 5.219], [8.232, 1.973, 8.238], [4.354, 8.204, 4.921], [0.458, 3.592, 6.084], [2.563, 0.62, 9.008], [1.03, 1.75, 1.141], [6.835, 6.075, 8.748], [1.651, 4.521, 4.424], [3.791, 8.925, 6.826], [3.116, 9.332, 4.281], [0.915, 0.924, 6.549], [2.021, 6.821, 3.823], [0.089, 3.24, 4.377], [5.598, 8.001, 7.37], [1.415, 1.796, 5.638], [4.221, 8.571, 2.965], [9.321, 0.501, 0.003], [2.948, 1.241, 1.144], [1.408, 1.821, 3.038], [2.042, 1.731, 7.694], [0.815, 5.895, 4.922], [7.947, 7.535, 0.054], [5.998, 1.023, 6.99], [2.151, 8.423, 4.745], [3.899, 1.193, 6.773], [4.56, 1.022, 8.153], [8.578, 6.524, 3.928], [4.577, 8.784, 9.224], [0.008, 7.427, 2.205], [6.048, 6.907, 1.189], [8.649, 1.08, 1.475], [1.946, 9.317, 1.973], [7.77, 9.175, 7.163], [2.798, 5.646, 2.422], [6.135, 7.574, 2.971], [0.065, 4.191, 2.682], [7.253, 8.377, 2.009], [7.989, 5.881, 1.043], [6.896, 8.89, 8.798], [9.02, 0.84, 3.669], [8.991, 8.409, 4.887]]}}, "structure_relaxed_by_dft": {"cubic_cell_side_angstrom": 9.34, "positions_angstrom": {"B": [[6.395, 5.256, 3.737], [2.419, 4.173, 7.722], [0.338, 9.058, 8.636], [2.299, 6.701, 2.57], [6.6, 7.446, 5.342], [0.826, 3.743, 7.116], [5.677, 7.057, 6.751], [6.646, 9.248, 1.844], [5.277, 1.44, 9.104], [8.698, 8.606, 7.326], [0.932, 7.254, 1.738], [1.234, 7.887, 0.113], [2.737, 5.083, 0.146], [4.901, 6.849, 1.188], [5.983, 1.651, 5.964], [3.508, 1.02, 4.317], [7.392, 4.49, 4.913], [5.727, 4.099, 7.451], [2.244, 8.291, 1.619], [2.133, 3.908, 1.395], [4.698, 5.819, 4.095], [2.478, 6.74, 6.49], [6.599, 3.363, 5.962], [2.51, 3.683, 4.36], [7.399, 6.297, 6.344], [4.615, 2.971, 1.969], [5.196, 1.329, 4.277], [6.757, 0.669, 4.744], [7.362, 4.569, 6.812], [7.13, 2.107, 9.333], [4.17, 1.384, 1.209], [8.34, 3.21, 4.273], [3.068, 3.359, 2.68], [7.657, 1.241, 1.484], [9.141, 5.893, 8.562], [7.439, 2.615, 2.752], [5.187, 0.117, 0.968], [4.335, 2.794, 0.259], [3.931, 6.066, 5.939], [6.655, 1.121, 3.07], [5.356, 4.054, 0.851], [2.345, 2.119, 3.498], [9.181, 5.637, 0.996], [4.921, 7.272, 5.154], [4.37, 5.327, 1.008], [4.758, 5.741, 7.656], [3.732, 7.714, 2.164], [2.037, 9.024, 8.429], [3.975, 4.482, 4.94], [3.934, 4.562, 6.818], [8.147, 1.539, 4.032], [1.436, 6.152, 9.035], [8.471, 4.398, 0.108], [1.516, 5.537, 1.401], [1.695, 7.987, 5.701], [6.408, 5.727, 7.643], [1.241, 2.724, 0.517], [4.011, 6.1, 2.566], [1.641, 2.684, 8.182], [2.814, 3.361, 9.218], [3.197, 3.336, 5.932], [2.62, 7.385, 8.464], [5.633, 3.934, 4.496], [4.928, 3.296, 5.978], [6.336, 3.835, 2.297], [9.324, 3.061, 8.597], [1.004, 5.461, 7.417], [0.419, 4.075, 1.401], [5.694, 2.651, 3.308], [5.858, 3.165, 8.837], [6.03, 6.875, 3.884], [3.822, 7.952, 0.489], [0.064, 8.057, 5.923], [8.777, 7.589, 8.719], [8.747, 4.426, 7.732], [0.853, 6.491, 5.984], [2.412, 2.085, 5.152], [2.706, 8.355, 7.034], [0.984, 9.184, 6.929], [6.721, 0.5, 0.249], [4.0, 6.362, 9.05], [8.75, 6.894, 7.056], [3.93, 1.811, 2.86], [7.028, 3.744, 0.669], [7.685, 1.97, 5.62], [4.015, 1.775, 5.847], [7.552, 6.246, 4.502]], "H": [[6.755, 5.084, 2.528], [8.421, 1.695, 6.489], [6.954, 8.781, 5.225], [8.347, 2.131, 8.53], [4.342, 8.267, 4.982], [0.673, 3.393, 6.014], [2.661, 0.557, 8.888], [1.17, 1.679, 1.05], [6.804, 6.042, 8.708], [1.597, 4.422, 4.4], [3.778, 8.775, 6.815], [3.191, 9.249, 4.401], [0.809, 0.929, 6.586], [1.97, 6.565, 3.695], [0.17, 3.353, 4.304], [5.599, 8.026, 7.443], [1.473, 1.629, 5.626], [4.101, 8.465, 2.978], [9.286, 0.595, 9.287], [3.011, 1.176, 1.1], [1.324, 1.696, 3.086], [1.985, 1.718, 7.666], [0.647, 5.766, 5.076], [7.897, 7.619, 0.163], [5.994, 1.025, 6.961], [1.995, 8.26, 4.599], [3.89, 1.133, 6.812], [4.763, 0.966, 8.155], [8.525, 6.546, 3.911], [4.539, 8.806, 9.263], [0.011, 7.696, 2.33], [6.064, 7.018, 1.114], [8.817, 1.071, 1.613], [1.933, 0.006, 2.053], [7.73, 9.248, 7.147], [3.723, 4.959, 2.122], [6.057, 7.58, 2.977], [9.276, 3.689, 2.407], [7.259, 8.27, 2.082], [8.321, 6.121, 1.65], [7.139, 9.157, 8.749], [9.087, 0.858, 3.813], [8.852, 8.354, 4.927]]}}, "run_times": ["melt and quenches on learned NEPs in LAMMPS, and an anneal on PET-MAD-S 1.6, 6 runs (128 to 130 atoms): 5,410 to 7,908 s each on 4 vCPUs (AMD EPYC, Intel Xeon).", "r²SCAN+rVV10 relaxation in VASP, 5 runs (128 to 130 atoms): 336 to 902 s each on 16 vCPUs (AMD EPYC, Intel Xeon).", "r²SCAN response to a field in VASP, 2 runs (130 atoms): 802 to 1,022 s each on 16 vCPUs (AMD EPYC).", "r²SCAN+rVV10 force constants in VASP, 2 runs (130 atoms): 537 to 724 s each on 16 vCPUs (AMD EPYC).", "r²SCAN+rVV10 elastic constants in VASP, 5 runs (128 to 130 atoms): 643 to 1,509 s each on 16 vCPUs (AMD EPYC, Intel Xeon).", "HSE06 levels in VASP, 3 runs (128 to 130 atoms): 55 to 57 s each on 16 vCPUs (AMD EPYC).", "r²SCAN optical spectrum in VASP, 3 runs (128 to 130 atoms): 184 to 236 s each on 16 vCPUs (AMD EPYC, Intel Xeon).", "r²SCAN response to a field in VASP, with no result: 2,584 s on 16 vCPUs (AMD EPYC)."]}